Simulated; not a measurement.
{"formula": "C10H18CuN4O14P4", "space_group": "P-1", "property": "orbital make-up of the electronic states", "method": {"name": "r²SCAN+rVV10, with Löwdin's projections of the states", "program": "our DFT code", "known_error": "In our tests on 61 crystals, our DFT code and VASP agreed within 0.05 eV on a centre and 1 point on a share nine times in ten, but another choice of orbitals often changes a share by 10 to 60% of itself, and typically moves a centre by 0.1 eV, or by 0.3 for an early metal's d and 0.7 for a metal's p."}, "notes": ["Our DFT code projects the states on free atoms' orbitals, made orthogonal by Löwdin's method, and our own script averages over energy, so counts and shares are approximate.", "A shell's centre is the mean energy of the middle 80% of its filled states, over all its element's atoms, and its marks are the means around their 10% and 90% points. Its count includes its share of the bonds, so a formally empty shell has one too.", "Energies are from the valence-band top, and states are counted down to −12 eV. A shell may have gaps between its marks, so its centre is a mean and needn't be a level. Weight in a distant band can pull a mark far out, and the centre too.", "The shares of the highest filled and the lowest empty state are means over any states that are degenerate with them. Those within 0.3 eV can differ, since a flatter band nearby can outweigh that state.", "The rest of the states lies in shells that aren't named, such as most elements' outer s, or in no orbital, as between the atoms. Most metals' empty p shells aren't projected on, so their neighbours' counts and shares take in part of that weight.", "The remaining notes are on the crystal's structure and ground state.", "r²SCAN binds monovalent Cu in oxides too weakly against divalent Cu and the metal, by about 0.1 eV for each Cu atom in our test against measurement. So it makes Cu₂O unstable against CuO and Cu, though the real one is stable.", "Without a U, the gap in r²SCAN+rVV10 of a compound with moments on an open d shell can be several times too narrow.", "r²SCAN+rVV10 can choose the wrong magnetic order, or give one to a crystal that really has none."], "caution": "Some of these results are doubtful; see the notes after them.", "values": {"filled_shells": {"N 2p": {"electrons_per_atom": 3.3, "centre_eV": -6.13, "lower_mark_eV": -10.6, "upper_mark_eV": -2.1}, "H 1s": {"electrons_per_atom": 0.5, "centre_eV": -6.88, "lower_mark_eV": -10.1, "upper_mark_eV": -4.0}, "Cu 3d": {"electrons_per_atom": 9.2, "centre_eV": -1.86, "lower_mark_eV": -4.5, "upper_mark_eV": -0.7}, "C 2p": {"electrons_per_atom": 2.7, "centre_eV": -5.29, "lower_mark_eV": -9.6, "upper_mark_eV": -0.7}, "P 3p": {"electrons_per_atom": 1.3, "centre_eV": -5.7, "lower_mark_eV": -8.9, "upper_mark_eV": -2.4}, "O 2p": {"electrons_per_atom": 5.0, "centre_eV": -3.51, "lower_mark_eV": -7.7, "upper_mark_eV": -1.1}}, "shares_within_0.3_eV_of_the_valence_band_top_percent": {"O 2p": 44, "C 2p": 38, "Cu 3d": 11, "N 2p": 1, "P 3p": 1, "the rest": 4}, "shares_within_0.3_eV_of_the_conduction_band_bottom_percent": {"Cu 3d": 65, "O 2p": 27, "P 3p": 2, "the rest": 6}, "shares_of_the_highest_filled_state_percent": {"O 2p": 61, "Cu 3d": 22, "C 2p": 11, "P 3p": 2, "the rest": 4}, "shares_of_the_lowest_empty_state_percent": {"Cu 3d": 65, "O 2p": 26, "P 3p": 2, "the rest": 6}, "other_spins_edge_below_the_valence_band_top_eV": 0.1, "other_spins_edge_above_the_conduction_band_bottom_eV": 2.66, "top_and_bottom_have_opposite_spins": true}, "structure": {"cell": {"a": 5.929, "b": 8.4, "c": 9.969, "alpha": 81.32, "beta": 79.11, "gamma": 82.5}, "sites": [["N", "2i", 0.0936, 0.628, 0.275], ["N", "2i", 0.227, 0.3791, 0.3236], ["H", "2i", 0.0059, 0.7308, 0.2295], ["H", "2i", 0.0499, 0.4489, 0.1517], ["H", "2i", 0.1923, 0.1751, 0.2398], ["H", "2i", 0.1981, 0.7252, 0.4376], ["H", "2i", 0.2406, 0.1398, 0.4132], ["H", "2i", 0.3644, 0.4018, 0.5029], ["H", "2i", 0.3957, 0.4438, 0.9213], ["H", "2i", 0.3931, 0.8441, 0.5473], ["H", "2i", 0.4662, 0.8398, 0.0952], ["Cu", "1a", 0, 0, 0], ["C", "2i", 0.1147, 0.4815, 0.2365], ["C", "2i", 0.1949, 0.6201, 0.3889], ["C", "2i", 0.2798, 0.4632, 0.4201], ["C", "2i", 0.2905, 0.2077, 0.3117], ["C", "2i", 0.4483, 0.8333, 0.7361], ["P", "2i", 0.3395, 0.7133, 0.9], ["P", "2i", 0.3998, 0.0526, 0.7498], ["O", "2i", 0.0954, 0.7838, 0.9524], ["O", "2i", 0.1542, 0.0954, 0.8254], ["O", "2i", 0.3143, 0.8034, 0.6405], ["O", "2i", 0.3274, 0.5411, 0.862], ["O", "2i", 0.4194, 0.9262, 0.1586], ["O", "2i", 0.4436, 0.1413, 0.6076], ["O", "2i", 0.4888, 0.2924, 0.0036]], "relaxed_in": "r²SCAN+rVV10", "starting_structure": "a measured one from the Crystallography Open Database"}, "ground_state": {"method": "r²SCAN+rVV10", "program": "our DFT code", "energy_above_hull_meV_per_atom": 211, "magnetic_order": "ferromagnetic", "kind_of_order_is_decided_in_this_method": false}, "notes_on_the_results": {"notes": ["What a shell has below the lowest energy that is counted, as in the 2s bands of N, O and F, is left out, so its count can be short. That limit may run through a band here, so the marks and centres of N 2p and H 1s may depend on it.", "The remaining notes are on the crystal's structure and ground state.", "The magnetic order is undecided, since the lowest states are too close to rank with confidence."]}, "run_times": {"this_property": ["Our DFT code, r²SCAN+rVV10 single point with density of states (51 atoms, 45 k-points, 420-point k-mesh for the density of states, spin-polarised): 3.0 min on 16 vCPUs (AMD EPYC)."]}}